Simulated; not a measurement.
{"series": "The resistivity of foreign atoms on the Si site of MoSi2", "what_changes": "the foreign element", "about": "These values are gathered from the members' own records, and the series may have further members that aren't given here. A pair of members is compared in the methods that have both. The methods disagree on it if two put it in opposite orders, each by more than any stated margin, and it's otherwise too close to tell if one is within that margin. Signs are counted likewise. A percentage is null where the mean size is within the margin. Agreement between methods doesn't show that they're right.", "quantities": [{"quantity": "the added resistivity in the dilute limit, in µΩ·cm per at.%, as a mean over directions", "methods_and_checks": ["The cold residual resistivity of a lone relaxed defect, by plane-wave PAW DFT, with no spin–orbit coupling. This method passed its lab check on elemental metals. The main method differed from the measured residual resistivities of 67 solutes and vacancies, in 12 elemental metals, by 30% on average, where our limit for passing is 35%. The 6 vacancies were off by a factor of 1.6 on average (5 too high), and the 12 solutes in cobalt by a factor of 1.6 on average (11 too low). The worst was a magnetic solute, too low by a factor of 4.9 in r²SCAN, but within a quarter in three other functionals. The main method differed from 6 less certain values, among them Ru's only two, by a factor of 2.3 on average. We found no measurement for Rh, Ir or a compound."], "members": [{"member": "H bound to a vacancy on the Si site", "note": "Defects add very much in this crystal, as they do in semimetals. The value is only the slope at vanishing concentration, with the pure, cold crystal's Fermi level. A whole at.% would shift and blur the bands, and may add far less, as it may at room temperature. The small cell's value is 62% higher, so the large one's may not have converged. Its r²SCAN energy of formation is about 0.3 eV lower than in the small cell, and so may not have converged. In r²SCAN, PBEsol, RPBE and LAK the program warns that the defect's disturbance fills the supercell.", "r²SCAN": 159.0, "PBEsol": 120.0, "RPBE": 134.0, "LAK": 219.0}, {"member": "B", "note": "Defects add very much in this crystal, as they do in semimetals. The value is only the slope at vanishing concentration, with the pure, cold crystal's Fermi level. A whole at.% would shift and blur the bands, and may add far less, as it may at room temperature. The small cell's value is 62% higher, so the large one's may not have converged. In r²SCAN, PBEsol, RPBE and LAK the program warns that the defect's disturbance fills the supercell.", "r²SCAN": 15.7, "PBEsol": 11.7, "RPBE": 13.0, "LAK": 21.3}, {"member": "N bound to a vacancy on the Si site", "note": "Defects add very much in this crystal, as they do in semimetals. The value is only the slope at vanishing concentration, with the pure, cold crystal's Fermi level. A whole at.% would shift and blur the bands, and may add far less, as it may at room temperature. The small cell's value is 52% higher, so the large one's may not have converged. In r²SCAN, PBEsol, RPBE and LAK the program warns that the defect's disturbance fills the supercell.", "r²SCAN": 24.6, "PBEsol": 19.6, "RPBE": 20.9, "LAK": 31.3}, {"member": "O bound to a vacancy on the Si site", "note": "Defects add very much in this crystal, as they do in semimetals. The value is only the slope at vanishing concentration, with the pure, cold crystal's Fermi level. A whole at.% would shift and blur the bands, and may add far less, as it may at room temperature. The small cell's value is 46% higher, so the large one's may not have converged. In r²SCAN, PBEsol, RPBE and LAK the program warns that the defect's disturbance fills the supercell.", "r²SCAN": 124.0, "PBEsol": 104.0, "RPBE": 111.0, "LAK": 160.0}, {"member": "F", "note": "Defects add very much in this crystal, as they do in semimetals. The value is only the slope at vanishing concentration, with the pure, cold crystal's Fermi level. A whole at.% would shift and blur the bands, and may add far less, as it may at room temperature. The small cell's value is 40% higher, so the large one's may not have converged. In r²SCAN, PBEsol, RPBE and LAK the program warns that the defect's disturbance fills the supercell.", "r²SCAN": 265.0, "PBEsol": 205.0, "RPBE": 225.0, "LAK": 357.0}, {"member": "Mg", "note": "Defects add very much in this crystal, as they do in semimetals. The value is only the slope at vanishing concentration, with the pure, cold crystal's Fermi level. A whole at.% would shift and blur the bands, and may add far less, as it may at room temperature. The small cell's value is 71% higher, so the large one's may not have converged. In r²SCAN, PBEsol, RPBE and LAK the program warns that the defect's disturbance fills the supercell.", "r²SCAN": 58.2, "PBEsol": 43.6, "RPBE": 48.2, "LAK": 81.3}, {"member": "Al", "note": "Defects add very much in this crystal, as they do in semimetals. The value is only the slope at vanishing concentration, with the pure, cold crystal's Fermi level. A whole at.% would shift and blur the bands, and may add far less, as it may at room temperature. The small cell's value is 76% higher, so the large one's may not have converged. In r²SCAN, PBEsol, RPBE and LAK the program warns that the defect's disturbance fills the supercell.", "r²SCAN": 13.9, "PBEsol": 10.2, "RPBE": 11.4, "LAK": 19.8}, {"member": "P", "note": "Defects add very much in this crystal, as they do in semimetals. The value is only the slope at vanishing concentration, with the pure, cold crystal's Fermi level. A whole at.% would shift and blur the bands, and may add far less, as it may at room temperature. The small cell's value is 72% higher, so the large one's may not have converged. In r²SCAN, PBEsol, RPBE and LAK the program warns that the defect's disturbance fills the supercell.", "r²SCAN": 13.9, "PBEsol": 9.91, "RPBE": 11.2, "LAK": 20.2}, {"member": "S", "note": "Defects add very much in this crystal, as they do in semimetals. The value is only the slope at vanishing concentration, with the pure, cold crystal's Fermi level. A whole at.% would shift and blur the bands, and may add far less, as it may at room temperature. The small cell's value is 67% higher, so the large one's may not have converged. In r²SCAN, PBEsol, RPBE and LAK the program warns that the defect's disturbance fills the supercell.", "r²SCAN": 58.3, "PBEsol": 41.6, "RPBE": 47.1, "LAK": 84.6}, {"member": "Cl", "note": "Defects add very much in this crystal, as they do in semimetals. The value is only the slope at vanishing concentration, with the pure, cold crystal's Fermi level. A whole at.% would shift and blur the bands, and may add far less, as it may at room temperature.", "r²SCAN": 165.0, "PBEsol": 133.0, "RPBE": 154.0, "LAK": 209.0}, {"member": "Ar", "note": "Defects add very much in this crystal, as they do in semimetals. The value is only the slope at vanishing concentration, with the pure, cold crystal's Fermi level. A whole at.% would shift and blur the bands, and may add far less, as it may at room temperature. The small cell's value is 16% higher, so the large one's may not have converged. In LAK the program warns that the defect's disturbance fills the supercell.", "r²SCAN": 219.0, "PBEsol": 181.0, "RPBE": 189.0, "LAK": 272.0}, {"member": "Ti", "note": "Defects add very much in this crystal, as they do in semimetals. The value is only the slope at vanishing concentration, with the pure, cold crystal's Fermi level. A whole at.% would shift and blur the bands, and may add far less, as it may at room temperature.", "r²SCAN": 14.8, "PBEsol": 15.8, "RPBE": 15.0, "LAK": 13.6}, {"member": "V", "note": "Defects add very much in this crystal, as they do in semimetals. The value is only the slope at vanishing concentration, with the pure, cold crystal's Fermi level. A whole at.% would shift and blur the bands, and may add far less, as it may at room temperature. The small cell's value is 23% higher, so the large one's may not have converged. In r²SCAN, PBEsol, RPBE and LAK the program warns that the defect's disturbance fills the supercell.", "r²SCAN": 40.0, "PBEsol": 34.9, "RPBE": 36.4, "LAK": 46.2}, {"member": "Cr", "note": "Its final runs have a smearing of 0.03 eV, in place of our usual 0.1, unless this note says otherwise. Defects add very much in this crystal, as they do in semimetals. The value is only the slope at vanishing concentration, with the pure, cold crystal's Fermi level. A whole at.% would shift and blur the bands, and may add far less, as it may at room temperature.", "r²SCAN": 223.0, "PBEsol": 202.0, "RPBE": 213.0}, {"member": "Mn", "r²SCAN": 65.0, "PBEsol": 57.9, "RPBE": 59.0}, {"member": "Fe", "r²SCAN": 29.6, "PBEsol": 36.2, "RPBE": 34.6}, {"member": "Co", "r²SCAN": 64.1, "PBEsol": 74.1, "RPBE": 66.2}, {"member": "Ni", "r²SCAN": 134.0, "PBEsol": 190.0, "RPBE": 206.0}, {"member": "Cu", "note": "Defects add very much in this crystal, as they do in semimetals. The value is only the slope at vanishing concentration, with the pure, cold crystal's Fermi level. A whole at.% would shift and blur the bands, and may add far less, as it may at room temperature. The small cell's value is 75% higher, so the large one's may not have converged. In r²SCAN, PBEsol, RPBE and LAK the program warns that the defect's disturbance fills the supercell.", "r²SCAN": 110.0, "PBEsol": 82.2, "RPBE": 91.6, "LAK": 153.0}, {"member": "Zn", "note": "Defects add very much in this crystal, as they do in semimetals. The value is only the slope at vanishing concentration, with the pure, cold crystal's Fermi level. A whole at.% would shift and blur the bands, and may add far less, as it may at room temperature. The small cell's value is 77% higher, so the large one's may not have converged. In r²SCAN, PBEsol, RPBE and LAK the program warns that the defect's disturbance fills the supercell.", "r²SCAN": 51.4, "PBEsol": 37.8, "RPBE": 42.4, "LAK": 72.8}, {"member": "Ga", "note": "Defects add very much in this crystal, as they do in semimetals. The value is only the slope at vanishing concentration, with the pure, cold crystal's Fermi level. A whole at.% would shift and blur the bands, and may add far less, as it may at room temperature. The small cell's value is 76% higher, so the large one's may not have converged. In r²SCAN, PBEsol, RPBE and LAK the program warns that the defect's disturbance fills the supercell.", "r²SCAN": 13.4, "PBEsol": 9.74, "RPBE": 11.0, "LAK": 19.0}, {"member": "Ge", "note": "Defects add very much in this crystal, as they do in semimetals. The value is only the slope at vanishing concentration, with the pure, cold crystal's Fermi level. A whole at.% would shift and blur the bands, and may add far less, as it may at room temperature.", "r²SCAN": 0.153, "PBEsol": 0.163, "RPBE": 0.151, "LAK": 0.146}, {"member": "Zr", "note": "Defects add very much in this crystal, as they do in semimetals. The value is only the slope at vanishing concentration, with the pure, cold crystal's Fermi level. A whole at.% would shift and blur the bands, and may add far less, as it may at room temperature.", "r²SCAN": 19.4, "PBEsol": 20.3, "RPBE": 19.2, "LAK": 18.2}, {"member": "Nb", "note": "Defects add very much in this crystal, as they do in semimetals. The value is only the slope at vanishing concentration, with the pure, cold crystal's Fermi level. A whole at.% would shift and blur the bands, and may add far less, as it may at room temperature. The small cell's value is 20% higher, so the large one's may not have converged. In r²SCAN, PBEsol, RPBE and LAK the program warns that the defect's disturbance fills the supercell.", "r²SCAN": 32.8, "PBEsol": 30.0, "RPBE": 30.5, "LAK": 36.9}, {"member": "Ru", "note": "Defects add very much in this crystal, as they do in semimetals. The value is only the slope at vanishing concentration, with the pure, cold crystal's Fermi level. A whole at.% would shift and blur the bands, and may add far less, as it may at room temperature.", "r²SCAN": 89.0, "PBEsol": 97.9, "RPBE": 93.3, "LAK": 77.6}, {"member": "Rh", "note": "Defects add very much in this crystal, as they do in semimetals. The value is only the slope at vanishing concentration, with the pure, cold crystal's Fermi level. A whole at.% would shift and blur the bands, and may add far less, as it may at room temperature. The small cell's value is 45% higher, so the large one's may not have converged. In r²SCAN, PBEsol, RPBE and LAK the program warns that the defect's disturbance fills the supercell.", "r²SCAN": 294.0, "PBEsol": 255.0, "RPBE": 274.0, "LAK": 352.0}, {"member": "Pd", "note": "Defects add very much in this crystal, as they do in semimetals. The value is only the slope at vanishing concentration, with the pure, cold crystal's Fermi level. A whole at.% would shift and blur the bands, and may add far less, as it may at room temperature. The small cell's value is 64% higher, so the large one's may not have converged. In r²SCAN, PBEsol, RPBE and LAK the program warns that the defect's disturbance fills the supercell.", "r²SCAN": 211.0, "PBEsol": 162.0, "RPBE": 178.0, "LAK": 284.0}, {"member": "Ag", "note": "Defects add very much in this crystal, as they do in semimetals. The value is only the slope at vanishing concentration, with the pure, cold crystal's Fermi level. A whole at.% would shift and blur the bands, and may add far less, as it may at room temperature. The small cell's value is 73% higher, so the large one's may not have converged. Its r²SCAN energy of formation is about 0.3 eV lower than in the small cell, and so may not have converged. In r²SCAN, PBEsol, RPBE and LAK the program warns that the defect's disturbance fills the supercell.", "r²SCAN": 117.0, "PBEsol": 87.7, "RPBE": 97.7, "LAK": 163.0}, {"member": "In", "note": "Defects add very much in this crystal, as they do in semimetals. The value is only the slope at vanishing concentration, with the pure, cold crystal's Fermi level. A whole at.% would shift and blur the bands, and may add far less, as it may at room temperature. The small cell's value is 62% higher, so the large one's may not have converged. In r²SCAN, PBEsol, RPBE and LAK the program warns that the defect's disturbance fills the supercell.", "r²SCAN": 15.6, "PBEsol": 11.7, "RPBE": 13.0, "LAK": 21.9}, {"member": "Sn", "note": "Defects add very much in this crystal, as they do in semimetals. The value is only the slope at vanishing concentration, with the pure, cold crystal's Fermi level. A whole at.% would shift and blur the bands, and may add far less, as it may at room temperature. The small cell's value is 37% lower, so the large one's may not have converged.", "r²SCAN": 1.69, "PBEsol": 1.81, "RPBE": 1.8, "LAK": 1.59}, {"member": "Sb", "note": "Defects add very much in this crystal, as they do in semimetals. The value is only the slope at vanishing concentration, with the pure, cold crystal's Fermi level. A whole at.% would shift and blur the bands, and may add far less, as it may at room temperature. The small cell's value is 50% higher, so the large one's may not have converged. In r²SCAN, PBEsol, RPBE and LAK the program warns that the defect's disturbance fills the supercell.", "r²SCAN": 18.9, "PBEsol": 13.9, "RPBE": 15.6, "LAK": 26.6}, {"member": "Hf", "note": "Defects add very much in this crystal, as they do in semimetals. The value is only the slope at vanishing concentration, with the pure, cold crystal's Fermi level. A whole at.% would shift and blur the bands, and may add far less, as it may at room temperature.", "r²SCAN": 17.3, "PBEsol": 18.3, "RPBE": 17.1, "LAK": 15.8}, {"member": "Ta", "note": "Defects add very much in this crystal, as they do in semimetals. The value is only the slope at vanishing concentration, with the pure, cold crystal's Fermi level. A whole at.% would shift and blur the bands, and may add far less, as it may at room temperature. The small cell's value is 22% higher, so the large one's may not have converged. In r²SCAN, PBEsol, RPBE and LAK the program warns that the defect's disturbance fills the supercell.", "r²SCAN": 30.4, "PBEsol": 27.7, "RPBE": 28.0, "LAK": 34.0}, {"member": "W", "note": "Defects add very much in this crystal, as they do in semimetals. The value is only the slope at vanishing concentration, with the pure, cold crystal's Fermi level. A whole at.% would shift and blur the bands, and may add far less, as it may at room temperature. The small cell's value is 38% higher, so the large one's may not have converged. In r²SCAN, PBEsol, RPBE and LAK the program warns that the defect's disturbance fills the supercell.", "r²SCAN": 79.9, "PBEsol": 65.4, "RPBE": 70.2, "LAK": 100.0}, {"member": "Re", "r²SCAN": 112.0, "PBEsol": 90.4, "RPBE": 99.5}, {"member": "Ir", "note": "Defects add very much in this crystal, as they do in semimetals. The value is only the slope at vanishing concentration, with the pure, cold crystal's Fermi level. A whole at.% would shift and blur the bands, and may add far less, as it may at room temperature.", "r²SCAN": 409.0, "PBEsol": 346.0, "RPBE": 371.0, "LAK": 509.0}, {"member": "Pt", "note": "Defects add very much in this crystal, as they do in semimetals. The value is only the slope at vanishing concentration, with the pure, cold crystal's Fermi level. A whole at.% would shift and blur the bands, and may add far less, as it may at room temperature. In r²SCAN, PBEsol, RPBE and LAK the program warns that the defect's disturbance fills the supercell.", "r²SCAN": 243.0, "PBEsol": 200.0, "RPBE": 213.0, "LAK": 298.0}], "agreement": {"margin": 0.1, "PBEsol against r²SCAN": {"on_each_member's_sign": {"agree": 37, "disagree": 0}, "on_each_pair's_order": {"agree": 644, "disagree": 19, "too_close_to_tell": 3}, "mean_difference": -13.6, "mean_absolute_difference_as_percent_of_the_mean_size": 19.0, "mean_absolute_difference_in_changes_between_members_as_percent_of_their_mean_size": 23.0}, "RPBE against r²SCAN": {"on_each_member's_sign": {"agree": 37, "disagree": 0}, "on_each_pair's_order": {"agree": 650, "disagree": 12, "too_close_to_tell": 4}, "mean_difference": -7.86, "mean_absolute_difference_as_percent_of_the_mean_size": 12.9, "mean_absolute_difference_in_changes_between_members_as_percent_of_their_mean_size": 16.2}, "LAK against r²SCAN": {"on_each_member's_sign": {"agree": 31, "disagree": 0}, "on_each_pair's_order": {"agree": 441, "disagree": 21, "too_close_to_tell": 3}, "mean_difference": 25.6, "mean_absolute_difference_as_percent_of_the_mean_size": 28.2, "mean_absolute_difference_in_changes_between_members_as_percent_of_their_mean_size": 29.6}}}]}